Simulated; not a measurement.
{"material": "amorphous SiO₂/largely crystalline HfO₂ with an oxide layer of 75% Nd and 25% Dy", "family": "dipole layers between amorphous silica and largely crystalline hafnia", "design": {"dopant": "Dy", "codopant": "Nd", "share": 75}, "added_cations_1e14_per_cm2": {"Dy": 1.81, "Nd": 5.44}, "method": "Learned potentials made this structure. NEP89 quenched the two films, and PET-MAD relaxed them, and then, with every mass set to 25 u, melted the middle of the stack at 5000 K, held it at 3200 K for 4.5 ps, cooled it to 1400 K in 9 ps and then to 100 K, and relaxed it. r²SCAN in our DFT code at 500 eV (PAW, Γ point, dipole correction) then relaxed it for up to 12 steps, towards 0.12 eV/Å. Atoms tagged 0 stayed where the potentials put them, and those tagged 2 moved as one body. The undoped stacks' and crystalline oxides' values were calculated beforehand in our DFT code, with the same PAW files. A threshold shift is the vacuum step of a blank, which is the same stack with a layer of HfO₂, less this stack's. The learned potential is poor for open 4f shells, so it melted Y in place of Dy, and only the DFT relaxation tells the two apart. There Dy is trivalent, with its 4f electrons held in the core, so their levels are left out of the gap. The learned potential is poor for open 4f shells, so it melted La in place of Nd, and only the DFT relaxation tells the two apart. There Nd is trivalent, with its 4f electrons held in the core, so their levels are left out of the gap.", "check_against_measurements": "This method missed its check: for six elements, differences between mean shifts were 0.32 V off, where 0.25 was allowed and predicting no change gives 0.44. That supports a large change's direction, and not its size. The other quantities are unchecked. Measured with Dy alone, in other stacks: about −0.25 V from a 1 nm cap, of which an unknown share reached the interface (Van Elshocht et al., Journal of Vacuum Science and Technology B 27, 209, 2009). No measured shift was compared for Nd.", "limits": "There is no silicon channel, gate metal or fixed charge, and the layer was put at the interface by hand. The potentials have no explicit long-range electrostatics. PET-MAD's energies favour large dipoles more than r²SCAN's do, so it probably exaggerates differences between layers. The slab's free faces can set its gap. The melt's height is fixed by an assumed volume for each oxide, which the added thickness mostly repeats.", "note": "This is one small glass. Its step scatters from glass to glass by 0.6 to 1.2 V, depending on the layer, so only the mean of many is a prediction. A state's shares are as our DFT code divides it among the atoms, and another division would give other shares.", "caution": "Some of these results are doubtful; see the notes after them.", "zero_of_the_shifts": "The blank only adds HfO₂ to HfO₂, which should shift nothing, yet its vacuum step lies 0.26 ± 0.05 V from that of the stack with no layer, for an unknown cause. So the zero of these shifts is unsure by about that much, and those from the blank were mostly more negative than the measured ones.", "threshold_shift_of_all_cells_V": {"mean": -0.584, "standard_error": 0.072, "cells": 128, "mean_from_the_stack_with_no_layer": -0.319}, "r2SCAN": {"vacuum_step_hafnia_less_silica_eV": -1.449, "slab_gap_eV": 4.311, "highest_filled_state_shares": {"Si": 0.02, "O": 0.95, "Hf": 0.01, "Nd": 0.01, "Dy": 0.01}, "lowest_empty_state_shares": {"Si": 0.0, "O": 0.46, "Hf": 0.4, "Nd": 0.14, "Dy": 0.0}, "threshold_shift_V": 0.828, "largest_force_left_eV_per_angstrom": 0.351, "dopants": {"Dy": {"effective_coordination_number": 5.53, "oxygen_bond_angstrom": 2.302, "share_of_its_oxygens_on_Si": 0.44, "share_of_its_oxygens_on_Hf": 0.56}, "Nd": {"effective_coordination_number": 5.41, "oxygen_bond_angstrom": 2.373, "share_of_its_oxygens_on_Si": 0.41, "share_of_its_oxygens_on_Hf": 0.67}}, "Si_O_Si_bridges": 42, "oxygens_on_one_Si": 12, "O_O_bonds": 0}, "structure_from_the_learned_potentials": {"cell_angstrom": [10.5, 10.5, 30.0], "elements": "Si O O Si Si O O O O Si O O O Si O Si O Si O O O O Si O Si Si Si Si O O Si O O O Si Si Si Si O O O O Si O O O Si O O O O O O O O Si O O O O O O O O O Si O Si O Si O Si O O O Hf O O Hf O Hf Hf Hf O O Hf Hf O Hf O O O Hf O Hf O O O O O Hf Hf O O Hf O Hf O O O O O O Hf Hf O O Hf O O O O O Hf O Hf O O O Hf O Hf O O O Hf Hf O O Hf O O O O Nd O O O Nd O O O Dy O O O Nd Dy O O Nd Nd Nd O", "tags": "01111010111010101101110001110011001101001000010100111111110111100010000121221121212121122221121111212221221111211112212212112222221221121211212111111111111111111111", "positions_angstrom": [[6.169, 8.598, 8.708], [9.49, 0.359, 12.765], [9.85, 3.135, 9.995], [8.446, 0.657, 11.603], [7.974, 3.242, 13.013], [3.147, 6.063, 6.949], [1.677, 7.266, 11.751], [7.966, 6.501, 6.205], [5.504, 8.125, 10.105], [6.272, 9.716, 12.818], [7.63, 2.024, 11.993], [3.481, 0.656, 8.368], [6.71, 4.239, 12.978], [1.668, 5.991, 7.639], [4.797, 10.331, 12.648], [1.436, 3.488, 6.34], [3.699, 8.973, 14.936], [2.288, 9.738, 14.704], [7.749, 8.847, 8.899], [10.354, 6.511, 13.592], [5.002, 1.187, 10.369], [10.493, 5.568, 10.643], [9.06, 3.06, 6.685], [9.16, 4.525, 7.33], [2.323, 1.757, 8.556], [10.362, 4.063, 11.232], [5.346, 4.555, 12.198], [0.842, 6.911, 10.391], [2.502, 4.258, 5.327], [5.231, 5.897, 5.549], [8.755, 7.797, 9.652], [8.433, 5.615, 15.246], [0.892, 1.212, 9.078], [1.892, 6.64, 9.119], [6.298, 7.346, 11.274], [10.034, 5.795, 15.011], [6.396, 6.218, 6.693], [4.0, 0.99, 13.435], [6.425, 4.864, 7.63], [9.197, 1.808, 7.719], [7.265, 10.021, 11.587], [5.918, 7.503, 7.548], [6.14, 3.351, 7.053], [2.119, 2.193, 7.004], [5.834, 2.175, 8.122], [2.931, 2.742, 9.719], [3.899, 4.96, 5.976], [5.45, 6.055, 11.632], [10.445, 3.09, 5.745], [4.702, 3.563, 6.304], [5.118, 5.021, 15.953], [3.629, 2.155, 12.343], [1.228, 3.63, 11.925], [2.462, 0.536, 13.758], [5.067, 3.711, 10.869], [4.091, 2.446, 10.812], [4.179, 4.602, 13.286], [9.011, 0.679, 10.092], [7.493, 2.953, 6.17], [9.24, 4.043, 12.424], [7.836, 7.122, 10.84], [10.243, 8.149, 10.244], [4.71, 1.467, 14.784], [9.209, 6.753, 8.537], [0.376, 6.528, 6.718], [5.028, 0.92, 8.787], [2.331, 2.643, 16.188], [9.854, 1.72, 9.201], [5.696, 10.062, 8.287], [9.309, 6.097, 7.088], [1.32, 4.409, 7.699], [1.302, 7.216, 13.335], [7.377, 10.165, 22.856], [7.708, 5.339, 17.778], [2.123, 2.43, 24.621], [5.627, 3.801, 23.146], [8.85, 9.075, 16.152], [6.326, 7.54, 16.31], [3.879, 6.384, 24.249], [3.17, 6.096, 19.958], [2.127, 3.8, 23.148], [5.274, 6.247, 17.558], [9.126, 9.051, 23.149], [8.259, 8.146, 18.444], [5.63, 5.239, 24.672], [7.37, 8.124, 20.349], [0.442, 9.744, 20.313], [7.375, 7.639, 22.664], [0.379, 6.386, 24.249], [0.374, 7.638, 22.664], [9.127, 7.681, 24.622], [3.379, 2.713, 19.013], [3.919, 7.894, 20.457], [5.629, 10.489, 24.671], [0.303, 2.552, 20.421], [5.6, 8.865, 21.103], [9.514, 0.976, 20.574], [10.002, 1.565, 16.233], [2.124, 7.679, 24.624], [1.719, 0.935, 20.067], [2.126, 9.05, 23.15], [7.379, 6.386, 24.248], [3.872, 7.638, 22.665], [3.575, 9.211, 19.015], [0.377, 1.137, 24.246], [0.377, 10.164, 22.858], [8.64, 10.128, 17.896], [5.792, 7.02, 19.428], [8.232, 6.243, 20.401], [0.628, 7.899, 19.328], [0.373, 2.388, 22.662], [2.316, 6.279, 14.167], [7.396, 10.182, 19.525], [7.358, 1.397, 20.606], [7.141, 4.692, 19.68], [9.127, 10.489, 24.672], [3.87, 2.388, 22.663], [1.133, 1.518, 17.265], [0.379, 4.915, 22.859], [2.128, 10.488, 24.673], [1.885, 3.866, 21.009], [5.624, 2.431, 24.617], [5.678, 4.11, 21.054], [3.811, 4.217, 20.245], [2.13, 5.238, 24.673], [3.877, 1.137, 24.247], [9.124, 2.431, 24.618], [3.877, 4.914, 22.858], [5.625, 7.68, 24.62], [9.127, 3.802, 23.146], [7.435, 0.782, 16.807], [7.378, 1.137, 24.245], [3.876, 10.164, 22.859], [9.236, 8.812, 21.054], [5.217, 4.521, 18.64], [5.626, 9.052, 23.148], [3.78, 0.736, 19.568], [7.372, 2.39, 22.661], [5.392, 1.184, 20.569], [8.285, 7.148, 16.697], [9.128, 5.239, 24.672], [9.34, 3.885, 20.971], [7.378, 4.916, 22.856], [3.609, 7.035, 17.008], [4.595, 6.672, 14.434], [0.127, 4.321, 15.277], [0.128, 10.283, 18.322], [10.374, 6.758, 16.313], [4.555, 2.92, 16.811], [7.534, 2.777, 19.22], [4.339, 0.775, 17.669], [8.181, 2.683, 14.527], [8.776, 0.424, 14.778], [1.246, 8.696, 14.012], [2.163, 8.92, 21.12], [6.122, 8.087, 12.734], [2.091, 3.706, 13.938], [8.887, 3.507, 16.476], [0.185, 2.911, 18.434], [1.7, 10.21, 16.144], [0.043, 6.185, 20.688], [1.65, 8.106, 17.345], [5.492, 9.931, 16.289], [6.827, 10.065, 14.266]]}, "structure_after_r2SCAN": {"cell_angstrom": [10.5, 10.5, 30.0], "elements": "Si O O Si Si O O O O Si O O O Si O Si O Si O O O O Si O Si Si Si Si O O Si O O O Si Si Si Si O O O O Si O O O Si O O O O O O O O Si O O O O O O O O O Si O Si O Si O Si O O O Hf O O Hf O Hf Hf Hf O O Hf Hf O Hf O O O Hf O Hf O O O O O Hf Hf O O Hf O Hf O O O O O O Hf Hf O O Hf O O O O O Hf O Hf O O O Hf O Hf O O O Hf Hf O O Hf O O O O Nd O O O Nd O O O Dy O O O Nd Dy O O Nd Nd Nd O", "tags": "01111010111010101101110001110011001101001000010100111111110111100010000121221121212121122221121111212221221111211112212212112222221221121211212111111111111111111111", "positions_angstrom": [[6.169, 8.598, 8.708], [9.469, 0.052, 12.621], [9.826, 3.13, 10.007], [8.456, 0.535, 11.5], [7.918, 3.211, 12.945], [3.147, 6.063, 6.949], [1.668, 7.385, 11.774], [7.966, 6.501, 6.205], [5.559, 8.0, 10.101], [6.169, 9.848, 12.68], [7.808, 1.955, 11.936], [3.481, 0.656, 8.368], [6.428, 3.777, 13.124], [1.668, 5.991, 7.639], [4.694, 10.465, 12.553], [1.436, 3.488, 6.34], [3.862, 9.101, 14.842], [2.407, 9.798, 14.764], [7.749, 8.847, 8.899], [10.277, 6.659, 13.526], [4.98, 1.304, 10.352], [10.575, 5.569, 10.676], [9.06, 3.06, 6.685], [9.16, 4.525, 7.33], [2.323, 1.757, 8.556], [10.183, 4.111, 11.271], [5.294, 4.544, 12.301], [0.869, 6.942, 10.403], [2.502, 4.258, 5.327], [5.231, 5.897, 5.549], [8.792, 7.83, 9.643], [8.158, 5.912, 14.988], [0.892, 1.212, 9.078], [1.892, 6.64, 9.119], [6.392, 7.371, 11.348], [9.781, 5.932, 14.903], [6.396, 6.218, 6.693], [3.932, 1.103, 13.409], [6.425, 4.864, 7.63], [9.197, 1.808, 7.719], [7.133, 10.07, 11.41], [5.918, 7.503, 7.548], [6.14, 3.351, 7.053], [2.119, 2.193, 7.004], [5.834, 2.175, 8.122], [2.877, 2.786, 9.699], [3.899, 4.96, 5.976], [5.847, 5.986, 11.889], [10.445, 3.09, 5.745], [4.702, 3.563, 6.304], [4.938, 5.164, 16.012], [3.542, 2.28, 12.34], [0.841, 3.555, 12.214], [2.428, 0.594, 13.799], [4.921, 3.876, 10.884], [4.038, 2.543, 10.798], [4.063, 4.774, 13.281], [9.04, 0.602, 10.008], [7.493, 2.953, 6.17], [8.846, 4.298, 12.205], [7.944, 7.255, 10.92], [10.295, 8.176, 10.182], [4.685, 1.552, 14.755], [9.209, 6.753, 8.537], [0.376, 6.528, 6.718], [5.028, 0.92, 8.787], [2.32, 2.729, 16.167], [9.854, 1.72, 9.201], [5.696, 10.062, 8.287], [9.309, 6.097, 7.088], [1.32, 4.409, 7.699], [1.251, 7.313, 13.352], [7.44, 10.32, 22.776], [7.952, 5.287, 17.698], [2.186, 2.584, 24.542], [5.69, 3.956, 23.066], [8.376, 9.204, 16.025], [6.031, 7.619, 16.395], [3.942, 6.539, 24.169], [3.46, 6.187, 19.634], [2.19, 3.954, 23.069], [4.841, 6.391, 17.631], [9.189, 9.206, 23.069], [8.33, 8.243, 18.36], [5.692, 5.394, 24.593], [7.374, 8.265, 20.201], [0.498, 9.826, 20.19], [7.438, 7.794, 22.585], [0.442, 6.541, 24.169], [0.437, 7.793, 22.585], [9.19, 7.835, 24.542], [3.492, 2.787, 18.866], [3.962, 8.056, 20.355], [5.692, 10.644, 24.592], [0.357, 2.7, 20.306], [5.621, 9.03, 21.017], [9.646, 1.074, 20.562], [10.141, 1.437, 16.176], [2.187, 7.834, 24.544], [1.747, 1.043, 19.573], [2.189, 9.205, 23.07], [7.442, 6.54, 24.168], [3.934, 7.793, 22.586], [3.641, 9.316, 18.897], [0.44, 1.291, 24.167], [0.44, 10.318, 22.779], [8.617, 10.266, 17.741], [5.801, 7.299, 19.239], [8.126, 6.364, 20.314], [0.768, 7.907, 19.366], [0.436, 2.542, 22.583], [2.232, 6.334, 14.168], [7.462, 10.316, 19.426], [7.409, 1.471, 20.577], [7.221, 4.73, 19.526], [9.19, 10.644, 24.592], [3.933, 2.542, 22.583], [1.229, 1.526, 17.302], [0.442, 5.07, 22.78], [2.19, 10.643, 24.593], [1.988, 3.953, 20.899], [5.687, 2.586, 24.538], [5.752, 4.214, 20.979], [3.921, 4.275, 20.132], [2.193, 5.392, 24.594], [3.94, 1.292, 24.167], [9.187, 2.586, 24.538], [3.94, 5.069, 22.779], [5.688, 7.835, 24.541], [9.19, 3.956, 23.067], [7.57, 1.164, 16.71], [7.441, 1.292, 24.165], [3.939, 10.318, 22.779], [9.294, 8.872, 20.963], [5.339, 4.578, 18.542], [5.689, 9.206, 23.068], [3.945, 0.806, 19.394], [7.435, 2.545, 22.582], [5.458, 1.326, 20.547], [8.018, 7.149, 16.657], [9.191, 5.394, 24.592], [9.43, 4.071, 20.85], [7.441, 5.071, 22.777], [3.239, 7.076, 16.804], [4.508, 6.776, 14.482], [-0.078, 4.488, 15.246], [0.065, 10.159, 18.186], [10.11, 6.94, 16.196], [4.552, 2.995, 16.699], [7.652, 2.81, 19.185], [4.76, 0.884, 17.637], [8.419, 2.689, 14.4], [8.852, 0.464, 14.594], [1.299, 8.748, 14.168], [2.264, 9.187, 21.037], [6.02, 8.214, 12.724], [1.97, 3.907, 14.037], [8.891, 3.29, 16.528], [0.116, 2.943, 18.317], [1.929, 10.242, 16.26], [-0.167, 6.414, 20.715], [1.334, 8.127, 17.219], [5.681, 10.062, 16.069], [6.824, 10.338, 14.053]]}, "notes_on_the_results": {"known_limit": "Where our DFT code holds a lanthanide's 4f shell in the core, it uses pslibrary's PAW files with an added f projector. That projector was set by agreement with VASP, so a repeat in VASP isn't wholly independent. "}, "run_times": ["melt and quench of 2 cells with the learned potential PET-MAD, 64 runs (164 atoms): 2,217 to 6,336 s each on 4 vCPUs (AMD EPYC, Intel Xeon).", "r²SCAN relaxation in our DFT code, 128 runs (164 atoms): 153 to 1,060 s each on 16 vCPUs (AMD EPYC, Intel Xeon).", "HSE06 single point in our DFT code, 4 runs (164 atoms): 430 to 1,171 s each on 16 vCPUs (AMD EPYC, Intel Xeon)."]}